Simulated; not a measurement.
{"formula": "NiAuF", "space_group": "Cmc2_1", "property": "Bader charges", "method": {"name": "r²SCAN, with Bader's analysis of the density", "program": "our DFT code", "known_error": "In our tests on over 100 crystals, our DFT code's and VASP's mean charges of an element differed by 0.01 e in the median, and by about 0.3 e at most, in perchlorates, where our DFT code's match a calculation with all the electrons."}, "notes": ["A Bader charge is not an oxidation state: in a salt it's usually smaller, and in an alloy it also counts how the atoms share the space.", "Our own script averages the atoms' charges, and gives any maximum of the density on a bond between two like atoms of a non-metal or metalloid to those atoms.", "Electrons between the atoms, as in an electride, count as an atom's unless the density has a maximum there.", "The values leave out spin–orbit coupling.", "The remaining notes are on the crystal's structure and ground state.", "Without a U, r²SCAN can turn an insulating oxide or halide with moments into a metal.", "r²SCAN can give a metal moments that are too large, or that the real one lacks, and can choose the wrong order."], "values": {"mean_charges_e": {"Ni": 0.97, "Au": -0.23, "F": -0.74}, "mean_basin_volumes_Å3": {"Ni": 10.4, "Au": 21.4, "F": 12.4}}, "structure": {"cell": {"a": 2.806, "b": 12.073, "c": 5.212}, "sites": [["Ni", "4a", 0, 0.1529, 0], ["Au", "4a", 0, 0.4777, 0.2005], ["F", "4a", 0, 0.2644, 0.7041]], "relaxed_in": "r²SCAN", "starting_structure": "a calculated one from the Alexandria database"}, "ground_state": {"method": "r²SCAN", "program": "our DFT code", "energy_above_hull_meV_per_atom": 277, "magnetic_order": "antiferromagnetic"}, "run_times": {"this_property": ["Our DFT code, r²SCAN single point with Bader charges (6 atoms, 960 k-points, spin-polarised): 60 s on 16 vCPUs (AMD EPYC)."]}}